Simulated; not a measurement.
{"formula": "PtTe2Se2", "space_group": "C2/m", "property": "orbital make-up of the electronic states", "method": {"name": "r²SCAN+rVV10, with Löwdin's projections of the states", "program": "our DFT code", "known_error": "In our tests on 61 crystals, our DFT code and VASP agreed within 0.05 eV on a centre and 1 point on a share nine times in ten, but another choice of orbitals often changes a share by 10 to 60% of itself, and typically moves a centre by 0.1 eV, or by 0.3 for an early metal's d and 0.7 for a metal's p."}, "notes": ["Our DFT code projects the states on free atoms' orbitals, made orthogonal by Löwdin's method, and our own script averages over energy, so counts and shares are approximate.", "A shell's centre is the mean energy of the middle 80% of its filled states, over all its element's atoms, and its marks are the means around their 10% and 90% points. Its count includes its share of the bonds, so a formally empty shell has one too.", "Energies are from the Fermi level, and states are counted down to −12 eV, or −17 for Te 5s, Te 5p and Se 4p. A shell may have gaps between its marks, so its centre is a mean and needn't be a level. Weight in a distant band can pull a mark far out, and the centre too.", "Densities of states are of both spins, and are converged to about 5%, except beside narrow peaks and in dips. Those at the Fermi level are averaged over about 0.1 eV, so beside a steep edge they take in its tail.", "The rest of the states lies in shells that aren't named, such as most elements' outer s, or in no orbital, as between the atoms. Most metals' empty p shells aren't projected on, so their neighbours' counts and shares take in part of that weight.", "These states are calculated without spin–orbit coupling, which would split Pt 5d, Se 4p and Te 5p."], "values": {"filled_shells": {"Pt 5d": {"electrons_per_atom": 8.8, "centre_eV": -4.41, "lower_mark_eV": -6.2, "upper_mark_eV": -2.3}, "Te 5s": {"electrons_per_atom": 1.9, "centre_eV": -11.98, "lower_mark_eV": -14.5, "upper_mark_eV": -6.1}, "Te 5p": {"electrons_per_atom": 3.8, "centre_eV": -3.95, "lower_mark_eV": -7.6, "upper_mark_eV": -1.4}, "Se 4p": {"electrons_per_atom": 4.4, "centre_eV": -3.27, "lower_mark_eV": -6.8, "upper_mark_eV": -1.2}}, "states_at_the_fermi_level_per_eV_per_atom": 0.22, "mean_states_per_eV_per_atom_in_ranges_from_the_fermi_level": {"−1.5 to 0 eV": 0.38, "−0.3 to 0 eV": 0.18, "0 to 0.3 eV": 0.33, "0 to 1.5 eV": 0.51}, "shares_at_the_fermi_level_percent": {"Te 5p": 39, "Se 4p": 35, "Pt 5d": 17, "Te 5s": 3, "the rest": 6}, "states_at_the_fermi_level_per_eV_per_atom_of_its_element": {"Pt 5d": 0.19, "Te 5s": 0.016, "Te 5p": 0.22, "Se 4p": 0.19}}, "structure": {"cell": {"a": 10.241, "b": 4.052, "c": 6.678, "beta": 94.61}, "sites": [["Pt", "2a", 0, 0, 0], ["Te", "4i", 0.3948, 0, 0.7749], ["Se", "4i", 0.1496, 0, 0.7183]], "relaxed_in": "r²SCAN+rVV10", "starting_structure": "a calculated one from the Alexandria database"}, "ground_state": {"method": "r²SCAN+rVV10", "program": "our DFT code", "energy_above_hull_meV_per_atom": 105, "magnetic_order": "none"}, "notes_on_the_results": {"notes": ["Within 1.5 eV of the Fermi level the density of states, per eV and atom and averaged over about 0.1 eV, is highest (0.92) at the lower end of that range. Within 1.5 eV of the Fermi level it is lowest (0.17) at −0.35 eV."]}, "run_times": {"this_property": ["Our DFT code, r²SCAN+rVV10 single point with density of states (5 atoms, 600 k-points, 2,890-point k-mesh for the density of states): 22 s on 16 vCPUs (AMD EPYC)."]}}